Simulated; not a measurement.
{"formula": "Li4FeTeO6", "space_group": "C2", "property": "refractive index and optical absorption", "method": {"name": "r²SCAN+U by independent particles, moved to HSE06's gap, without excitons, local fields, phonons or spin–orbit coupling", "program": "dft", "known_error": "We have no test on magnets, and in our tests on 54 other crystals with direct gaps over 1.2 eV, it missed the refractive index measured below the gap by 3% on average."}, "notes": ["In a magnet one shift for all transitions is crude, and those within an ion's own shell, which colour many such crystals, are missing. If p, d or f levels of Te form a band edge, spin–orbit coupling mixes them, which can brighten a weak or forbidden transition, though not one that parity forbids, and can shrink the spread between polarisations.", "The onsets share the error of HSE06's gap. In our tests on 44 magnetic insulators of 3d metals, HSE06 missed the measured gap, mostly an edge of absorption, by 0.7 eV on average, and was usually too wide.", "The remaining notes are on the crystal's structure and ground state.", "In our tests on oxides, the gap in r²SCAN with a U missed measured ones by 0.5 eV on average, and was about as often too wide as too narrow.", "r²SCAN+U can choose the wrong magnetic order, or give one to a crystal that really has none."], "caution": "Some of these results are doubtful; see the notes after them.", "values": {"refractive_index_at_long_wavelengths": 1.85, "electronic_permittivity": 3.44, "refractive_index_at_589_nm": 1.89, "refractive_index_at_589_nm_by_polarisation": {"perpendicular to the ab plane": 1.86, "along b": 1.89, "along a": 1.92}, "birefringence_at_long_wavelengths": 0.041, "birefringence_at_589_nm": 0.057, "abbe_number": null, "onset_of_direct_absorption_at_1_per_μm_eV": 3.09, "onset_above_band_gap_eV": 0.64, "onset_of_direct_absorption_at_10_per_μm_eV": 5.45, "direct_absorption_at_589_nm_per_μm": 0, "efficiency_of_an_ideal_solar_cell_0.5_μm_thick_by_direct_absorption_percent": 3.0}, "structure": {"cell": {"a": 5.258, "b": 8.999, "c": 5.153, "beta": 111.04}, "sites": [["Li", "2a", 0, 0, 0], ["Li", "2a", 0, 0.3272, 0], ["Li", "2a", 0, 0.6628, 0], ["Li", "2b", 0, 0.1625, 0.5], ["Fe", "2b", 0, 0.4949, 0.5], ["Te", "2b", 0, 0.8308, 0.5], ["O", "4c", 0.2278, 0.8305, 0.278], ["O", "4c", 0.2258, 0.6768, 0.7358], ["O", "4c", 0.2309, 0.9808, 0.7383]], "relaxed_in": "r²SCAN+U (U = 2.5 eV on Fe)", "starting_structure": "a calculated one from the Open Quantum Materials Database"}, "ground_state": {"method": "r²SCAN+U", "program": "dft", "energy_above_hull_meV_per_atom": 31, "magnetic_order": "ferromagnetic", "kind_of_order_is_decided_in_this_method": false}, "notes_on_the_results": {"notes": ["Every transition is moved up by 0.55 eV, which makes the least direct gap 2.83 eV, as in HSE06. The band gap in HSE06 is 2.44 eV, and without a phonon or the flip of a spin nothing is absorbed between the two.", "The transition across r²SCAN+U's least direct gap, at Γ, is forbidden or nearly so: its Kane energy 2|p|²/m is under 0.01 eV. The first transition at that point whose mean Kane energy is 1 eV or more lies 2.29 eV higher.", "Some polarisation reaches 1 per μm at 2.99 eV, but from 3.77 to 4.03 eV none does, and only at 4.61 eV do they all. The first polarisation lies nearly perpendicular to the bc plane and the last along c, 83° apart. In between, the strongest absorption falls back to 0.19 per μm, at 3.85 eV.", "Up to 10 eV, the mean ε₂, smoothed by 0.1 eV, has peaks of 0.41 at 3.3 eV and 2.5 at 7.5 eV.", "The mean index rises by 0.0329 from 656 to 486 nm, for an Abbe number of 27.1, which doesn't count, since with the flip of a spin the crystal could absorb some of that light across its band gap.", "Sunlight (AM1.5G) offers 6.9 mA/cm² above the band gap of 2.44 eV, of which a film 500 nm thick on a mirror, with no reflection at its front, absorbs 1.6 by direct transitions. With only the radiative loss of a perfect absorber with that gap, a film's efficiency would be 3.0%.", "A weaker band lies below the main absorption, and the onset at 1 per μm may be either's.", "The remaining notes are on the crystal's structure and ground state.", "The magnetic order is undecided, since the lowest states are too close to rank with confidence.", "The gap depends on the order: in r²SCAN+U and on the same k-points, another state, with opposed spins and no net moment, has a gap that is 0.10 eV wider."]}, "run_times": {"this_property": ["HSE06 single point with band energies (12 atoms, 4×4×4 k-mesh, bands at 2 k-points, spin-polarised): 31 s on 16 vCPUs (AMD EPYC).", "r²SCAN+U single point with independent-particle optics (12 atoms, 392 k-points, 76 bands, k·p interpolation between the k-points, spin-polarised): 31 s on 16 vCPUs (AMD EPYC).", "r²SCAN+U single point with independent-particle optics (12 atoms, 392 k-points, 1 k-point for the optics, 22 empty bands, spin-polarised): 53 s on 16 vCPUs (AMD EPYC).", "Together these used 31 vCPU-minutes."]}}